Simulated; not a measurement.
{"formula": "ZnTe", "space_group": "F-43m", "property": "relaxed structure and ground state", "method": {"name": "RPBE", "program": "dft", "in_general": "The crystal is relaxed with density functional theory in a plane-wave PAW code, using RPBE, a GGA functional, with spin. DFT starts from a learned potential's guess (PET-MAD or PET-OMat) where that lies near the starting structure, and from the starting structure too where the guess goes far. A few collinear magnetic orders are tried wherever a moment survives, and the relaxation keeps the starting symmetry unless such an order lowers it. All this is at 0 K, for perfectly ordered crystals, without zero-point energy, spin–orbit coupling, a Hubbard U or long-range dispersion forces.", "caveats": ["Spin–orbit coupling, which is left out, may narrow this gap. In our tests on 257 tellurides, pooled over methods from PBE and r²SCAN to hybrids and G₀W₀, it took 0.2 eV off the gap in the median, and up to 0.6."]}, "structure": {"cell": {"a": 6.266}, "sites": [["Zn", "4a", 0, 0, 0], ["Te", "4c", 0.25, 0.25, 0.25]], "relaxed_in": "RPBE", "starting_structure": "a measured one from the Crystallography Open Database", "before_relaxation": {"space_group": "F-43m", "cell": {"a": 6.079}, "sites": [["Zn", "4a", 0, 0, 0], ["Te", "4c", 0.25, 0.25, 0.25]]}}, "values": {"volume_Å3_per_atom": 30.75, "density_g_per_cm3": 5.21, "formation_energy_eV_per_atom": -0.495, "band_gap_eV": 1.03, "least_direct_gap_eV": 1.03, "magnetic_order": "none"}, "measured": ["Measured at an unlisted temperature: a = 6.089 Å (Juza et al., Zeitschrift für anorganische und allgemeine Chemie 285, 61, 1956; COD 1540181). The relaxed volume is 9.0% larger.", "The calculation began from the structure of COD 1523214 (Baudour et al., Journal of Physics and Chemistry of Solids, 1989, doi:10.1016/0022-3697(89)90493-9)."], "notes_on_the_results": {"notes": ["Relaxed ZnTe: space group F-43m, 2 atoms in the primitive cell, 30.75 Å³ per atom, 5.21 g/cm³", "Neighbours: Zn has 4 Te at 2.71 Å [ZnTe₄ tetrahedron]. Te has 4 Zn at 2.71 Å.", "Formation energy: −0.495 eV per atom, from hcp Zn (space group P6_3/mmc) and trigonal Te (space group P3_121).", "Magnetism: no moments survive from a start with parallel spins.", "Band gap (RPBE): 1.03 eV, direct, at Γ. Spin–orbit coupling, which is left out, may narrow this gap. In our tests on 257 tellurides, pooled over methods from PBE and r²SCAN to hybrids and G₀W₀, it took 0.2 eV off the gap in the median, and up to 0.6."]}, "run_times": {"this_calculation": ["RPBE single point, 2 runs (2 atoms): 1 s (9×9×9 k-mesh) and 2 s (6×6×6 k-mesh, spin-polarised) on 4 vCPUs (Intel Xeon).", "RPBE relaxation (2 atoms, 6×6×6 k-mesh, 5 steps): 4 s on 4 vCPUs (Intel Xeon).", "RPBE single point with band energies, 2 runs (2 atoms, 5×5×5 k-mesh): 1 s (bands at 8 k-points) and 2 s (bands at 45 k-points) on 4 vCPUs (Intel Xeon).", "Together these used 40 vCPU-seconds."]}}